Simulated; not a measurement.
{"formula": "CaLa2Zn2", "space_group": "P4/mbm", "property": "magnetic ground state among collinear orders", "method": {"name": "r²SCAN", "program": "dft", "known_error": "On metals with no moment on V to Ni or in an f shell in our tests, it told rightly whether a magnet has a net moment or is an antiferromagnet in 4 of 7, gave moments to 7 of 18 that have no magnetic order, and made weak magnets' moments several times too large. Its competing phases and elements may have used any of our builds. Put on one zero, their energies agreed within 0.13 meV per atom in nine of ten, but about one magnetic run in fifty ended in another state."}, "notes": ["The moments are spins alone, and a site's is that within a sphere whose radius is about 0.4 of its atom's shortest bond.", "The polarisation is averaged over about 0.1 eV."], "caution": "Some of these results are doubtful; see the notes after them.", "structure": {"cell": {"a": 8.729, "c": 3.855}, "sites": [["Ca", "2a", 0, 0, 0], ["La", "4h", 0.1629, 0.6629, 0.5], ["Zn", "4g", 0.3707, 0.8707, 0]], "relaxed_in": "r²SCAN", "starting_structure": "a calculated one from the Alexandria database"}, "values": {"magnetic_order": "ferromagnetic", "kind_of_order_is_decided_in_this_method": false, "net_moment_μB_per_formula_unit": 1.21, "magnetisation_T": 0.096, "site_moments_μB": {"Ca": 0.11, "La": 0.18}, "spin_polarisation_at_fermi_level_percent": 37, "list_of_orders": [{"order": "parallel spins", "energy_meV_per_magnetic_atom": 0}, {"order": "spins opposed in half of the La–La pairs at 4.02 Å (0.2 μB on only half of the La)", "energy_meV_per_magnetic_atom": 1.4}, {"order": "spins opposed in all of the La–La pairs at 4.02 Å", "energy_meV_per_magnetic_atom": 1.6}, {"order": "no moments", "energy_meV_per_magnetic_atom": 10.9}]}, "ground_state": {"method": "r²SCAN", "program": "dft", "energy_above_hull_meV_per_atom": 46}, "notes_on_the_results": {"notes": ["By their coarse meshes of k-points, the list's energies can be several meV off.", "The magnetic order is undecided, since the lowest states are too close to rank with confidence. One of them has a net moment of 0.5 μB per formula unit, and the values are for another. DFT often gives a metal weak moments that the real one lacks, so this one's may not be real.", "No state is clearly lower than this one, of those found from 13 collinear starts. The list's distances and energies, per La, are from rougher runs with fewer k-points, on the structure relaxed from parallel spins. With the full k-points, and relaxed only where that promised a gain, the best other state lies 1.0 meV per La higher. Most of the moment lies outside the spheres of the atoms that count as magnetic, so these energies aren't couplings between those atoms' spins. One rougher run, whose opposed spins are slight within the atomic spheres, ended 0.1 meV per La above parallel spins, and isn't counted among the other states."]}}